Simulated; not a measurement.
{"formula": "W2C", "space_group": "P-31m", "property": "dilute substitutional solute", "of": {"solute": "Ca", "on_the_site_of": "W"}, "method": {"name": "r²SCAN supercell, relaxed in a fixed cell and corrected for its strain", "program": "dft", "known_error": "In pure non-magnetic metals, plain r²SCAN missed 22 measured heats of solution by 0.13 eV on average and up to 0.5, 32 changes of volume by 0.6 Å³ and up to 3.8, with transition metals' the worst, and 18 bindings with a vacancy by 0.07 eV and up to 0.2, and all three heats at saturation were 0.3 to 0.7 eV too high; no compound was checked."}, "notes": ["One atom of Ca took the place of one of W in a supercell of 72 atoms that repeats every 9.5 Å, and the atoms were relaxed in the fixed cell.", "The values leave out spin–orbit coupling."], "caution": "The crystal's structure or ground state is in some doubt; see the notes after the results.", "values": {"replaces": "W", "heat_of_solution_from_its_element_eV": 1.03, "chemical_potential_of_the_replaced_atom_for_that_heat_from_its_element_eV": 0.0, "heat_of_solution_at_saturation_eV": 1.19, "change_of_volume_Å3_per_solute_atom": 6.4}, "structure": {"cell": {"a": 5.226, "c": 4.744}, "sites": [["W", "6k", 0.3321, 0, 0.2476], ["C", "1a", 0, 0, 0], ["C", "2d", "1/3", "2/3", 0.5]], "relaxed_in": "r²SCAN", "starting_structure": "a calculated one from the Open Quantum Materials Database"}, "ground_state": {"method": "r²SCAN", "program": "dft", "energy_above_hull_meV_per_atom": 127, "magnetic_order": "none"}, "notes_on_the_results": {"notes": ["Its heat of solution on W is 1.03 eV, counted from fcc Ca (space group Fm-3m). By these energies the host lies above a mixture of other phases, and so can't grow in equilibrium. The conditions that those would set stand in for its growth, with a chemical potential, counted from the element at 0 K, of 0.00 eV for W. At saturation the heat on W is 1.19 eV, with chemical potentials, counted from the elements at 0 K, of −0.17 eV for Ca and 0.00 eV for W, in equilibrium with elemental W, solid WC from the Materials Project and solid Ca₂C₃ from our own calculations. That heat depends on how stable solid Ca₂C₃ really is, for which only a predicted structure was used. The higher the heat at saturation, the less dissolves there. The other elements' sites weren't calculated, and may be cheaper. The host lies 127 meV per atom above its competing phases of other formulas, and is taken as level with them for the chemical potentials, which is a convention: setting them by the host and some of those phases could move a heat by many times that much.", "Relaxing moves the nearest atoms: 3 C by 0.13 Å outwards on average. The Ca ends 0.07 Å off the site, and as nearest neighbours has 3 C at 2.23 to 2.26 Å. By the cell's stress and the host's bulk modulus, each atom of Ca would swell the crystal by 6.4 Å³, or 52% of a mean atom's volume. For the fixed cell's strain, 0.03 eV has been taken off its energy there. This state has no moments, and no run started with one on the solute.", "No site between the atoms was calculated. The cell was relaxed again after the Ca had been pushed 0.3 Å off its place, so that no symmetry could hold it. That gained no more than 0.02 eV. A lower form may still have been missed. Zero-point motion and the entropy of vibrations are left out.", "The remaining notes are on the crystal's structure and ground state.", "Another structure of this formula, one from the Materials Project in space group Pbcn, lies 16 meV per atom below the crystal."]}, "run_times": {"this_property": ["Choice of a supercell: 2 s on 16 vCPUs (AMD EPYC).", "r²SCAN single point (9 atoms, 1,536 k-points): 30 s on 4 vCPUs (AMD EPYC).", "r²SCAN single point (9 atoms, 1,536 k-points): 3 s on one H100 GPU.", "r²SCAN single point, 3 runs: from 7 s (9 atoms, 1,536 k-points) to 6.0 min (72 atoms, 192 k-points) on 16 vCPUs (AMD EPYC), summing to 8.0 min.", "r²SCAN relaxation in a fixed cell, 3 runs (72 atoms, 3×3×3 k-mesh): from 80 s (5 steps) to 2.2 min (6 steps) on 16 vCPUs (AMD EPYC), summing to 5.2 min.", "Together these used 3.5 vCPU-hours and 3 s of an H100.", "Its runs, timed or not, include those on the perfect crystal, but not any shared ones behind its elements' energies and its competing phases."]}}